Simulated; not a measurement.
{"formula": "ZnCr2O4", "space_group": "Fd-3m", "property": "relaxed structure and ground state", "method": {"name": "B3LYP", "program": "dft", "in_general": "The crystal is relaxed with density functional theory in a plane-wave PAW code, using B3LYP, a hybrid functional that was fitted to molecules, with a fifth of exact exchange, with spin. DFT starts from a learned potential's guess (PET-MAD or PET-OMat) where that lies near the starting structure, and from the starting structure too where the guess goes far. A few collinear magnetic orders are tried wherever a moment survives, and the relaxation keeps the starting symmetry unless such an order lowers it. All this is at 0 K, for perfectly ordered crystals, without zero-point energy, spin–orbit coupling, a Hubbard U or long-range dispersion forces. Here r²SCAN relaxes each crystal first and searches its magnetic orders. B3LYP then relaxes it again on a coarser k-mesh, and its energy is corrected to the usual mesh by the change that r²SCAN shows between the two. In HSE06, where we tested it, that leaves an error of about 2 meV per atom in an insulator, and up to 20 in a metal. Where both functionals give a crystal no moments and a gap of over 0.15 eV, and r²SCAN shows that the coarser mesh displaces its structure, that is corrected in the same way."}, "structure": {"origin_choice": 2, "cell": {"a": 8.395}, "sites": [["Zn", "8a", 0.125, 0.125, 0.125], ["Cr", "16d", 0.5, 0.5, 0.5], ["O", "32e", 0.2619, 0.2619, 0.2619]], "relaxed_in": "B3LYP", "starting_structure": "a measured one from the Crystallography Open Database", "before_relaxation": {"space_group": "Fd-3m", "origin_choice": 2, "cell": {"a": 8.329}, "sites": [["Zn", "8a", 0.125, 0.125, 0.125], ["Cr", "16d", 0.5, 0.5, 0.5], ["O", "32e", 0.2666, 0.2666, 0.2666]]}}, "values": {"volume_Å3_per_atom": 10.56, "density_g_per_cm3": 5.24, "formation_energy_eV_per_atom": -2.33, "band_gap_eV": 4.69, "least_direct_gap_eV": 4.69, "magnetic_order": "antiferromagnetic", "net_spin_moment_μB_per_formula_unit": 0.0, "largest_atomic_spin_moment_μB": 2.46}, "measured": ["Measured at 298 K: a = 8.329 Å (Levy, American Mineralogist, 2005; COD 9003703). The relaxed volume is 2.4% larger. In the measured cell, the relaxed fractional coordinates put every atom within 0.07 Å of its measured place."], "notes_on_the_results": {"notes": ["Relaxed ZnCr₂O₄: space group Fd-3m, 14 atoms in the primitive cell, 10.56 Å³ per atom, 5.24 g/cm³", "Neighbours: Zn has 4 O at 1.99 Å [ZnO₄ tetrahedron]. Cr has 6 O at 2.00 Å [CrO₆ octahedron, angles 84 to 96°]. O has 1 Zn at 1.99 Å and 3 Cr at 2.00 Å. The shortest Cr–Cr distance is 2.97 Å, Zn–Cr 3.48 Å and Zn–Zn 3.64 Å.", "Formation energy: −2.330 eV per atom, from hcp Zn (space group P6_3/mmc), antiferromagnetic bcc Cr (space group Im-3m) and O₂ molecules.", "Magnetism: antiferromagnetic, with no net moment. Spins are opposed in 2/3 of the Cr–Cr pairs at 2.97 Å. The spins form (210) layers 0.9 Å apart, two up and two down. The moments within atomic spheres, whose radii are about 0.4 of each atom's shortest bond and so grow with it, are Cr ±2.46 μB. r²SCAN searched the magnetic orders from six collinear starts, and its best with opposed spins was then relaxed in B3LYP, as were parallel spins. In B3LYP it lies 29 meV per Cr below them. In r²SCAN itself, the best order with opposed spins lies 38 meV per Cr below parallel spins.", "This order strains the crystal by up to 0.2%, which is averaged out in the structure above.", "r²SCAN had relaxed the crystal to 10.27 Å³ per atom.", "Band gap (B3LYP): 4.69 eV, direct. That is in the zone of the magnetic cell, which is twice as large as the crystal's primitive cell and folds its bands. On this structure r²SCAN's gap is 2.60 eV, and direct."]}, "run_times": {"this_calculation": ["r²SCAN single point, 11 runs: from 2 s (14 atoms, 4×4×4 k-mesh, light settings) to 38 s (28 atoms, 32 k-points, spin-polarised) on 4 vCPUs (Intel Xeon), summing to 2.5 min.", "r²SCAN single point, 2 runs (28 atoms, 150 k-points, spin-polarised): 27 to 36 s each on 16 vCPUs (Intel Xeon).", "r²SCAN relaxation (14 atoms, 4×4×4 k-mesh, spin-polarised, 5 steps): 27 s on 4 vCPUs (Intel Xeon).", "r²SCAN relaxation, 2 runs (28 atoms, 36 k-points, spin-polarised, 5 steps): 2.2 to 2.4 min each on 16 vCPUs (Intel Xeon).", "B3LYP single point, 5 runs (spin-polarised): from 40 s (14 atoms, 4×4×4 k-mesh) to 5.1 min (28 atoms, 32 k-points) on 16 vCPUs (Intel Xeon), summing to 15 min.", "PBEsol+U single point, 2 runs (spin-polarised): 8 s (14 atoms, 16 k-points) and 29 s (28 atoms, 8 k-points) on 4 vCPUs (Intel Xeon).", "B3LYP relaxation, 2 runs (spin-polarised): 2.1 min (14 atoms, 4×4×4 k-mesh, 4 steps) and 27 min (28 atoms, 32 k-points, 5 steps) on 16 vCPUs (Intel Xeon).", "r²SCAN single point with band energies, 3 runs (28 atoms, 150 k-points, spin-polarised): from 41 s (bands at 19 k-points) to 2.9 min (bands at 65 k-points) on 16 vCPUs (Intel Xeon), summing to 4.4 min.", "Together these used 15 vCPU-hours."]}}